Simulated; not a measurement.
{"material": "A free film of wurtzite (P6₃mc) ZnO with (10-10) faces, 6 layers of cations thick, in a 2×1 cell, at its crystal's own lattice, with 3 × (HF taken up) on each face of the cell", "series": ["A free film of wurtzite (P6₃mc) ZnO with (10-10) faces, 6 layers of cations thick, in a 2×1 cell, at its crystal's own lattice, with both faces ended alike. What changes is the ending.", "A free film of a compound in the phase wurtzite (P6₃mc) with (10-10) faces, 6 layers of cations thick, in a 2×1 cell, at its crystal's own lattice, with 3 × (HF taken up) on each face of the cell. What changes is the compound.", "A free film of wurtzite (P6₃mc) ZnO with (10-10) faces, 6 layers of cations thick, in a 2×1 cell, at its crystal's own lattice, with n × (HF taken up) on each face of the cell. What changes is the number n."], "method": "Plane-wave PAW DFT in VASP 6.6.1, with static nuclei and a 600 eV cutoff, on a neutral periodic film of Zn24O24F6H6 with 14 Å of vacuum and a dipole correction. It was cut from the crystal's r²SCAN+rVV10 structure (indexed on a cell of 3.231, 3.231 and 5.200 Å at 90.0°, 90.0° and 120.0°), with a face of 6.461 × 5.200 Å at 90.0°. Energies are on a 3×2 k-mesh that is shifted off Γ. Levels are on a 3×4 one with Γ, which can miss a band's edge, and so are HSE06's energies, as differences from r²SCAN+rVV10's. One-shot HSE06 is HSE06's energy and levels on r²SCAN+rVV10's orbitals, without self-consistency. There is no vibrational energy, substrate or electrode. The learned potential PET-MAD, with an electrostatic term of ours, relaxed 806 arrangements of a face on 2 cuts of the crystal, with the inside held, and then 64 whole films. With its steps, r²SCAN+rVV10 relaxed 5 structures, and this is the lowest that keeps the phase. The others ended +0.05, +0.63, +0.67 and +0.72 eV from it. No larger cell was searched, and no other phase unless the film fell into it. Its cations were cut only as they can be in the face's smallest cell. Every atom was free, with no symmetry. The other functionals' values are single points on that structure and on its crystal's. By our own marks, a film keeps its phase if at most a twentieth of its middle layers' bonds break, as few are new, and as vectors they lie within 0.28 Å of the crystal's on average. A bond that moves by over 1.2 Å counts as broken.", "known_errors": ["We have no measured energy for this sort of ending.", "The crystals' ionisation energies in HSE06, one-shot or self-consistent, against 9 from photoemission on oxides and GaN: 7% off on average (our mark is 10%), and 3 are too large in size; the changes between them are 71% off (mark 50%), and 24 of 27 go the right way. This missed our marks.", "A search with twice the effort, from another seed, found a lower form, by over 0.02 J/m², in 3 of 34 films with an ending or moved ions that keep their phase. The largest gain was 0.09 J/m², or 8% of their mean surface energy.", "The records give the forms so found, but a film with no such start may have missed as much.", "With hydrogen on the faces, the levels depend on which of several nearly tied arrangements is lowest. In 33 of our first 94 watered films with several forms, those within 0.1 eV of each other differed by over 0.5 eV in the vacuum's step, and by up to 1.9 eV, or 30% of an ionisation energy.", "In PBEsol, Quantum ESPRESSO's energies for each area differ from VASP's by 1.1% on average, in 82 of our bare films.", "On average over the 27 of our bare ZnO films that had both, one-shot HSE06 differs from self-consistent HSE06 by 0.4% in the energy for each area, +0.32 eV (+5.0%) in the ionisation energy and +0.09 eV (+3.4%) in the gap."], "thickness_at_the_crystal's_density_nm": 1.68, "r²SCAN+rVV10_phase": "Of the 48 bonds that its middle has as cut, it has broken 0, and it has made 0 new. As vectors they lie 0.02 Å from the crystal's. The coordination there is 4.0. So it keeps its phase.", "energies": {"about": "The film's energy over that of its crystal and the gases, for the area of its two faces, so it's their mean. The cell takes up 6 HF, as free molecules at 0 K.", "surface_energy_J_per_m2": {"r²SCAN+rVV10": -0.905, "r²SCAN": -0.945, "PBEsol": -0.868, "LDA": -1.206, "one-shot HSE06": -0.839}, "the_compound's_usual_phase": "wurtzite (P6₃mc)", "the_film's_energy_over_that_phase's_crystal_and_the_gases_meV_per_cation": {"r²SCAN+rVV10": -158.1, "r²SCAN": -165.1, "PBEsol": -151.6, "LDA": -210.7, "one-shot HSE06": -146.7}, "coverage": "8.93 × (HF taken up) per nm²", "energy_of_the_change_from_the_bare_film_eV": {"for": "each (HF taken up)", "r²SCAN+rVV10": -1.536, "r²SCAN": -1.442, "PBEsol": -1.305, "LDA": -1.635, "one-shot HSE06": -1.292, "methods_agree_on_the_sign": "yes"}}, "r²SCAN+rVV10_stress": {"about": "The film's stress beyond its crystal's, as the mean of its two faces. It's positive where a face would shrink, and x is along the cell's first axis.", "surface_stress_N_per_m": {"xx": 0.22, "yy": -1.78, "xy": 0.0}}, "r²SCAN+rVV10_polarisation": {"cations'_mean_shift_against_the_anions_along_x_y_and_the_normal_A": {"in_the_crystal": [0.0, 0.624, 0.0], "in_the_film's_middle": [0.0, 0.624, 0.0]}, "about_that_shift": "The film's is the crystal's, plus the mean change in each middle cation's offset from the centre of the 5 anions that are its nearest in the unstrained crystal.", "that_shift_in_the_middle_along_the_crystal's_as_percent_of_it": 100}, "levels_eV": {"the_top's_vacuum_over_the_bottom's": {"r²SCAN+rVV10": 0.0, "r²SCAN": 0.0, "PBEsol": 0.0, "LDA": 0.0}, "about_the_edges": "Against the vacuum beside each face. The film's own edges are its last filled and first empty levels, wherever in the film they lie. The crystal's edges are those of the bulk, placed by the mean potential at the middle layers' cations, so they leave out surface states and confinement.", "the_film's_own_edges": {"r²SCAN+rVV10": {"top": {"ionisation_energy": 6.91, "electron_affinity": 5.36}, "bottom": {"ionisation_energy": 6.91, "electron_affinity": 5.35}, "gap": 1.55}, "one-shot HSE06": {"top": {"ionisation_energy": 7.98, "electron_affinity": 5.06}, "bottom": {"ionisation_energy": 7.98, "electron_affinity": 5.06}, "gap": 2.92}}, "the_crystal's_edges": {"r²SCAN+rVV10": {"top": {"ionisation_energy": 6.88, "electron_affinity": 5.7}, "bottom": {"ionisation_energy": 6.88, "electron_affinity": 5.7}, "gap": 1.19}, "one-shot HSE06": {"top": {"ionisation_energy": 7.95, "electron_affinity": 5.37}, "bottom": {"ionisation_energy": 7.94, "electron_affinity": 5.36}, "gap": 2.58}}, "change_in_the_crystal's_ionisation_energy_from_the_bare_film_as_the_faces'_mean": {"r²SCAN+rVV10": 0.62, "one-shot HSE06": 0.62, "methods_agree_on_the_sign": "yes"}}, "r²SCAN+rVV10_structure": {"about": "Coordinations are Hoppe's effective ones, with their weighted bond lengths. An anion's charge is Bader's, with its hydrogens'. A face's anions are those down to 1.2 Å under its outer layer of cations.", "space_group_within_0.05_A": "P2_1", "its_cut_leaves_two_like_faces": true, "the_crystal": {"coordination": 4.0, "bond_A": 1.969, "bader_charge_e": 1.27, "anions": ["4 O on 4 cations at 1.97 Å, -1.27 e"]}, "layers_of_cations_from_the_top": {"coordination": [4.4, 4.0, 4.0, 4.0, 4.0, 4.4], "bond_A": [1.985, 1.969, 1.97, 1.97, 1.969, 1.985], "bader_charge_e": [1.35, 1.27, 1.27, 1.27, 1.27, 1.35]}, "each_face's_anions_and_any_foreign_ones_inside": {"top": ["3 F on 2 cations at 2.01 Å, -0.77 e", "2 O on 4 cations at 1.98 Å, -1.27 e", "1 OH on 2 cations at 1.97 Å, -0.61 e", "1 OH2 on 2 cations at 2.06 Å, +0.05 e"], "bottom": ["3 F on 2 cations at 2.01 Å, -0.77 e", "2 O on 4 cations at 1.98 Å, -1.27 e", "1 OH on 2 cations at 1.97 Å, -0.61 e", "1 OH2 on 2 cations at 2.06 Å, +0.05 e"]}, "cell_A": [[6.461, 0.0, 0.0], [0.0, 5.2, 0.0], [0.0, 0.0, 31.7]], "fractional_positions": {"F": "0.7460 0.9247 0.7798; 0.1859 0.1623 0.7723; 0.2994 0.7136 0.7697; 0.4493 0.2133 0.2303; 0.5629 0.6619 0.2278; 0.0028 0.4245 0.2202", "H": "0.4677 0.4735 0.7651; 0.0351 0.3576 0.7626; 0.7802 0.4274 0.7529; 0.9686 0.9271 0.2471; 0.7137 0.8573 0.2375; 0.2811 0.9732 0.2350", "Zn": "0.0161 0.8622 0.7562; 0.4792 0.0073 0.7533; 0.5006 0.5165 0.6908; 0.9955 0.5149 0.6857; 0.7490 0.0115 0.6638; 0.2498 0.0112 0.6634; 0.2502 0.5143 0.6026; 0.7473 0.5150 0.6013; 0.4993 0.0134 0.5745; 0.9987 0.0138 0.5744; 0.9989 0.5144 0.5142; 0.4980 0.5145 0.5139; 0.2491 0.0145 0.4862; 0.7482 0.0144 0.4858; 0.7486 0.5140 0.4256; 0.2481 0.5135 0.4255; 0.0004 0.0151 0.3988; 0.4975 0.0144 0.3975; 0.4983 0.5110 0.3366; 0.9991 0.5113 0.3362; 0.7530 0.0148 0.3143; 0.2477 0.0163 0.3092; 0.2695 0.5070 0.2468; 0.7327 0.3618 0.2438", "O": "0.9344 0.4787 0.7485; 0.5588 0.3711 0.7470; 0.4989 0.8929 0.6928; 0.0007 0.8937 0.6928; 0.2510 0.3923 0.6619; 0.7451 0.3901 0.6595; 0.7493 0.8940 0.6040; 0.2489 0.8939 0.6040; 0.0004 0.3939 0.5731; 0.4971 0.3930 0.5726; 0.4990 0.8940 0.5155; 0.9983 0.8944 0.5153; 0.7488 0.3944 0.4847; 0.2481 0.3941 0.4846; 0.2507 0.8931 0.4274; 0.7473 0.8940 0.4269; 0.9982 0.3940 0.3960; 0.4986 0.3940 0.3960; 0.0033 0.8898 0.3405; 0.4974 0.8921 0.3382; 0.7474 0.3934 0.3073; 0.2491 0.3927 0.3072; 0.1899 0.8708 0.2531; 0.8144 0.9784 0.2515"}}, "notes_on_the_results": {"doubts": ["It lies on another cut of the crystal than the one that breaks the fewest bonds, on which it ended higher or left its phase. Its cut leaves part of a rumpled layer on each face, so each of its layers here joins parts of two. Like films may lie on either cut, and a difference between them can be mainly due to that.", "The bare film that its change counts from lies on another cut of the crystal, so that change includes rearranging the film from one cut to the other."]}, "run_times": ["a crystal's r²SCAN+rVV10 relaxation in VASP, with steps from PET-MAD (4 atoms): 283 s on 8 vCPUs (AMD EPYC).", "a search of the faces with the learned potential PET-MAD, 7 runs (24 to 60 atoms): 106 to 276 s each on 16 vCPUs (AMD EPYC, Intel Xeon).", "a film's r²SCAN+rVV10 relaxation in VASP, with steps from PET-MAD, 2 runs (24 atoms): 346 to 435 s each on 16 vCPUs (Intel Xeon).", "a film's r²SCAN+rVV10 relaxation in VASP, with steps from PET-MAD, 7 runs (60 atoms): 715 to 2,331 s each on 32 vCPUs (AMD EPYC, Intel Xeon).", "relaxations with the learned potential PET-MAD, 3 runs (24 to 60 atoms): 14 to 29 s each on 8 vCPUs (AMD EPYC, Intel Xeon).", "a film's single points in VASP, in r²SCAN+rVV10, r²SCAN, PBEsol and the LDA, with Bader's charges by critic2 (60 atoms): 1,917 s on 32 vCPUs (AMD EPYC).", "a film's one-shot HSE06 single point in VASP, after one in r²SCAN+rVV10 (60 atoms): 2,294 s on 32 vCPUs (AMD EPYC).", "a crystal's single points in VASP, in r²SCAN+rVV10, r²SCAN, PBEsol and the LDA, with Bader's charges by critic2, 3 runs (4 to 8 atoms): 141 to 281 s each on 8 vCPUs (AMD EPYC, Intel Xeon).", "a crystal's one-shot HSE06 single point in VASP, after one in r²SCAN+rVV10 (8 atoms): 327 s on 16 vCPUs (AMD EPYC).", "a crystal's one-shot HSE06 single point in VASP, after one in r²SCAN+rVV10, 2 runs (4 atoms): 348 to 370 s each on 8 vCPUs (AMD EPYC).", "a film's single points in VASP, in r²SCAN+rVV10, r²SCAN, PBEsol and the LDA, with Bader's charges by critic2 (24 atoms): 473 s on 16 vCPUs (AMD EPYC).", "a film's r²SCAN+rVV10 single point in VASP, as a triplet (24 atoms): 485 s on 16 vCPUs (Intel Xeon).", "a film's one-shot HSE06 single point in VASP, after one in r²SCAN+rVV10 (24 atoms): 803 s on 16 vCPUs (AMD EPYC).", "a molecule's r²SCAN+rVV10 relaxation in VASP, and its single points in the other functionals (2 atoms): 496 s on 16 vCPUs (AMD EPYC)."]}